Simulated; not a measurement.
{"formula": "Sr2Zn7", "space_group": "R-3m", "property": "electric field gradients and quadrupole couplings", "method": {"name": "r²SCAN", "program": "dft", "known_error": "In our tests on 74 crystals, 83 quadrupole couplings of various elements lay typically 10% from the measured ones, and within 25% four times in five, though small ones can be far off."}, "notes": ["The gradients are for atoms at rest. Vzz is the tensor's principal value of largest size. A coupling is the size of eQVzz/h, for the isotope's tabulated quadrupole moment Q (Stone, IAEA, INDC(NDS)-0833, 2021). A site's number counts its element's sites in the structure's order."], "caution": "Some of these results are doubtful; see the notes after them.", "structure": {"cell": {"a": 5.601, "c": 38.829}, "sites": [["Sr", "6c", 0, 0, 0.3489], ["Sr", "6c", 0, 0, 0.4474], ["Zn", "3a", 0, 0, 0], ["Zn", "6c", 0, 0, 0.1133], ["Zn", "6c", 0, 0, 0.2197], ["Zn", "9d", 0.5, 0, 0.5], ["Zn", "18h", 0.1669, 0.8331, 0.726]], "relaxed_in": "r²SCAN", "starting_structure": "a calculated one from the Alexandria database"}, "values": {"sites": {"Sr1": {"Vzz_1e21_V_per_m2": -1.18, "asymmetry": 0.0, "isotope": "87Sr", "quadrupole_coupling_size_MHz": 8.73, "highest_NQR_line_MHz": 1.46}, "Sr2": {"Vzz_1e21_V_per_m2": 2.89, "asymmetry": 0.0, "isotope": "87Sr", "quadrupole_coupling_size_MHz": 21.3, "highest_NQR_line_MHz": 3.56}, "Zn1": {"Vzz_1e21_V_per_m2": -0.25, "asymmetry": 0.0, "Vzz_axis": "along c", "isotope": "67Zn", "quadrupole_coupling_size_MHz": 0.747, "highest_NQR_line_MHz": 0.224}, "Zn2": {"Vzz_1e21_V_per_m2": -3.5, "asymmetry": 0.0, "Vzz_axis": "along c", "isotope": "67Zn", "quadrupole_coupling_size_MHz": 10.3, "highest_NQR_line_MHz": 3.1}, "Zn3": {"Vzz_1e21_V_per_m2": -2.67, "asymmetry": 0.0, "Vzz_axis": "along c", "isotope": "67Zn", "quadrupole_coupling_size_MHz": 7.88, "highest_NQR_line_MHz": 2.36}, "Zn4": {"Vzz_1e21_V_per_m2": -1.91, "asymmetry": 0.29, "Vzz_axis": "along c", "isotope": "67Zn", "quadrupole_coupling_size_MHz": 5.63, "highest_NQR_line_MHz": 1.66}, "Zn5": {"Vzz_1e21_V_per_m2": -1.21, "asymmetry": 0.35, "Vzz_axis": "at 29° to its shortest bond (to Zn)", "isotope": "67Zn", "quadrupole_coupling_size_MHz": 3.58, "highest_NQR_line_MHz": 1.05}}}, "ground_state": {"method": "r²SCAN", "program": "dft", "energy_above_hull_meV_per_atom": 46, "magnetic_order": "none"}, "notes_on_the_results": {"notes": ["At Zn5, a coarser mesh of k-points changes the gradient by 13%.", "At Sr1 and Sr2, a coarser mesh of k-points may change the gradient by up to a quarter, or by 0.04 × 10²¹ V/m² where it is small."]}, "run_times": {"this_property": ["r²SCAN single point with electric field gradients, 2 runs (18 atoms): 13 s (338 k-points) and 18 s (675 k-points) on 16 vCPUs (AMD EPYC)."]}}